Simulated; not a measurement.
{"material": "amorphous BNbO₄ on Si", "family": "amorphous insulators on silicon, germanium and other cubic channels", "design": {"channel": "Si", "host": "B", "guest": "Nb", "share": 0.5, "nitrogen": 0}, "what": "one periodic stack of amorphous BNbO₄ and Si(001), with two interfaces", "formula": "Nb20B20O96Si88", "method": "A stack is periodic, with two abrupt interfaces on Si(001), and has no native oxide, interlayer, hydrogen or fixed charge. The insulator has just enough extra anions to take the electrons of the faces' cut bonds. The insulator was melted and quenched between the faces by the learned potential PET-MAD, with every mass set to 25 u, under restraints that keep the channel whole, its back bonds free of anions, the anions apart and the film unpolarised. Then r²SCAN relaxed it for up to about eight steps at one k-point, with the channel's inner planes held, and lined up the two sides by the potentials at their atoms. The insulator's edges are medians over 6 cells of the glass alone, which PET-MAD quenched and r²SCAN relaxed. They are from PBE0 with 1/ε∞ of exact exchange, in one snapshot of PET-MAD's zero-point and 300 K vibrations. The channel's edges are HSE06's at r²SCAN's lattice, with the valence edge raised as spin–orbit coupling raises r²SCAN's. The code is our DFT code, but for the channel's lattice and spin–orbit shift and the glass's ε∞, which are VASP's.", "check_against_measurements": {"summary": "This method failed its check, against internal photoemission from one group on 12 channels and photoemission from seven groups on silicon. Between channels, a change in the insulator's conduction edge over the channel's valence edge was 0.68 eV off (root mean square), where 0.5 was allowed and predicting no change gives 0.70. A change of insulator was 0.69 eV off for electrons, against 0.64, and 0.87 for holes, against 0.92. Without silica, both were about twice as far off as predicting no change. Against internal photoemission, the conduction edges of insulators other than silica lay 0.5 eV too low on silicon, on average, and 0.5 eV too high on germanium. Barriers for holes were 0.7 eV too high on average, and Al₂O₃'s and HfO₂'s on silicon 0.9 to 2.3 eV too high. Nine of the alloy channels weren't compared, SiGe among them. The channel's gap, which the barrier for electrons subtracts, is unchecked, as are the density, the permittivity and the bonds.", "properties": {}}, "caveats": ["The potential feels no long-range field, and it sets where the ions near the interface end up, and so the interface's dipole. Melting eight pairs again in r²SCAN moved their mean barriers by up to 0.7 eV, and the standard errors leave that out.", "A stack has a gap if r²SCAN gives it over 0.3 eV at its one k-point. The others are averaged in, and the mean is unsound if they are the majority.", "By our own rule, a cell is partly crystallised if its cations' strongest Bragg peak is over half a perfect crystal's. Glassy ones have 0.15 to 0.4 of it, and some lie between.", "The hybrid's gaps of these glasses can miss those of real films by about 2 eV either way. Silica's is 9.9 eV against a measured 8.9 (Afanas'ev and Stesmans, 2000)."], "this_stack": {"electron_barrier_ev": 0.579, "hole_barrier_ev": 4.32, "r2scan_gap_at_one_k_point_ev": 0.419}, "mean_of_all_stacks": {"electron_barrier_ev": 0.544, "hole_barrier_ev": 4.355, "percent_with_a_gap": 50.0}, "partly_crystallised": false, "strongest_bragg_peak_of_the_cations": 0.265, "mean_atom_of_the_channel_faces": {"bonds_to_insulator_anions": 2.0, "bonds_to_insulator_cations": 0.0, "bonds_along_the_face": 0.0, "share_with_under_four_bonds": 0.0}, "largest_force_left_ev_angstrom": 0.087, "quench_ps": 13.8, "structure_from_learned_potential": {"lattice_angstrom": [[10.88, 0.0, 0.0], [0.0, 10.88, 0.0], [0.0, 0.0, 34.072]], "sites_fractional": [["Si", 0.0159, 0.0197, 0.3987], ["Si", 0.2242, 0.2209, 0.3977], ["Si", 0.9677, 0.4698, 0.3989], ["Si", 0.2763, 0.7781, 0.3996], ["Si", 0.4822, 0.9819, 0.3973], ["Si", 0.7627, 0.2704, 0.3927], ["Si", 0.5315, 0.5303, 0.3965], ["Si", 0.7329, 0.7365, 0.3976], ["Si", 0.1212, 0.3724, 0.3606], ["Si", 0.3738, 0.1243, 0.3588], ["Si", 0.1261, 0.8761, 0.3603], ["Si", 0.3766, 0.6297, 0.3602], ["Si", 0.6262, 0.3841, 0.3557], ["Si", 0.8773, 0.1254, 0.3577], ["Si", 0.6237, 0.8744, 0.358], ["Si", 0.8747, 0.6237, 0.3598], ["Si", 0.001, 0.2506, 0.3184], ["Si", 0.2492, 0.9992, 0.3189], ["Si", 0.0015, 0.7497, 0.3206], ["Si", 0.2496, 0.5001, 0.3213], ["Si", 0.4989, 0.2515, 0.3195], ["Si", 0.75, 0.9999, 0.3193], ["Si", 0.4993, 0.7503, 0.3184], ["Si", 0.7536, 0.5048, 0.3174], ["Si", 0.125, 0.125, 0.2794], ["Si", 0.375, 0.375, 0.2794], ["Si", 0.125, 0.625, 0.2794], ["Si", 0.375, 0.875, 0.2794], ["Si", 0.625, 0.125, 0.2794], ["Si", 0.875, 0.375, 0.2794], ["Si", 0.625, 0.625, 0.2794], ["Si", 0.875, 0.875, 0.2794], ["Si", 0.0, 0.0, 0.2395], ["Si", 0.25, 0.25, 0.2395], ["Si", 0.0, 0.5, 0.2395], ["Si", 0.25, 0.75, 0.2395], ["Si", 0.5, 0.0, 0.2395], ["Si", 0.75, 0.25, 0.2395], ["Si", 0.5, 0.5, 0.2395], ["Si", 0.75, 0.75, 0.2395], ["Si", 0.125, 0.375, 0.1996], ["Si", 0.375, 0.125, 0.1996], ["Si", 0.125, 0.875, 0.1996], ["Si", 0.375, 0.625, 0.1996], ["Si", 0.625, 0.375, 0.1996], ["Si", 0.875, 0.125, 0.1996], ["Si", 0.625, 0.875, 0.1996], ["Si", 0.875, 0.625, 0.1996], ["Si", 0.0, 0.25, 0.1597], ["Si", 0.25, 0.0, 0.1597], ["Si", 0.0, 0.75, 0.1597], ["Si", 0.25, 0.5, 0.1597], ["Si", 0.5, 0.25, 0.1597], ["Si", 0.75, 0.0, 0.1597], ["Si", 0.5, 0.75, 0.1597], ["Si", 0.75, 0.5, 0.1597], ["Si", 0.125, 0.125, 0.1197], ["Si", 0.375, 0.375, 0.1197], ["Si", 0.125, 0.625, 0.1197], ["Si", 0.375, 0.875, 0.1197], ["Si", 0.625, 0.125, 0.1197], ["Si", 0.875, 0.375, 0.1197], ["Si", 0.625, 0.625, 0.1197], ["Si", 0.875, 0.875, 0.1197], ["Si", 0.001, 0.9957, 0.0785], ["Si", 0.2505, 0.2521, 0.0799], ["Si", 0.0018, 0.497, 0.0802], ["Si", 0.2571, 0.7478, 0.0804], ["Si", 0.495, 0.002, 0.0813], ["Si", 0.7533, 0.25, 0.0782], ["Si", 0.5061, 0.494, 0.0784], ["Si", 0.7529, 0.7521, 0.0805], ["Si", 0.1266, 0.3751, 0.0393], ["Si", 0.3795, 0.1308, 0.0403], ["Si", 0.1386, 0.8738, 0.04], ["Si", 0.3793, 0.6214, 0.0404], ["Si", 0.6387, 0.3785, 0.0352], ["Si", 0.8734, 0.1192, 0.038], ["Si", 0.6172, 0.8745, 0.0438], ["Si", 0.8865, 0.631, 0.0418], ["Si", 0.0196, 0.2299, 0.0007], ["Si", 0.2354, 0.0266, 0.001], ["Si", 0.0443, 0.7202, 0.003], ["Si", 0.2438, 0.512, 0.9998], ["Si", 0.5233, 0.2317, 0.999], ["Si", 0.7142, 0.0135, 0.0032], ["Si", 0.522, 0.7303, 0.0021], ["Si", 0.7471, 0.5403, 0.9989], ["Nb", 0.8219, 0.0558, 0.5176], ["Nb", 0.4254, 0.9039, 0.6281], ["B", 0.2123, 0.0557, 0.8031], ["O", 0.9263, 0.3036, 0.7898], ["Nb", 0.9179, 0.3102, 0.6361], ["O", 0.3703, 0.0561, 0.607], ["O", 0.6139, 0.1412, 0.6182], ["O", 0.0968, 0.0566, 0.8166], ["O", 0.8405, 0.9069, 0.4932], ["O", 0.463, 0.2809, 0.958], ["O", 0.1588, 0.7807, 0.8215], ["O", 0.9478, 0.9684, 0.4369], ["O", 0.0028, 0.3458, 0.6835], ["B", 0.1263, 0.3177, 0.6815], ["B", 0.6434, 0.8366, 0.6209], ["B", 0.1035, 0.0182, 0.7268], ["Nb", 0.9682, 0.3702, 0.8399], ["O", 0.7729, 0.9036, 0.6874], ["O", 0.8084, 0.0468, 0.7906], ["O", 0.2749, 0.1622, 0.7889], ["Nb", 0.9439, 0.1262, 0.7935], ["O", 0.9402, 0.2461, 0.5784], ["Nb", 0.279, 0.4054, 0.8684], ["O", 0.578, 0.2256, 0.5539], ["Nb", 0.2411, 0.1099, 0.9132], ["O", 0.7378, 0.2336, 0.9155], ["O", 0.5305, 0.1664, 0.8826], ["O", 0.4371, 0.3374, 0.5167], ["Nb", 0.3367, 0.1838, 0.7202], ["O", 0.881, 0.054, 0.9368], ["O", 0.6697, 0.9387, 0.8662], ["O", 0.3002, 0.7961, 0.627], ["O", 0.6639, 0.4741, 0.9208], ["O", 0.6708, 0.2064, 0.4241], ["B", 0.6756, 0.1851, 0.6506], ["Nb", 0.1122, 0.7782, 0.6402], ["Nb", 0.6089, 0.9638, 0.7], ["O", 0.122, 0.1204, 0.412], ["O", 0.5806, 0.8256, 0.657], ["O", 0.4405, 0.9738, 0.6787], ["O", 0.0483, 0.724, 0.9026], ["O", 0.4025, 0.3195, 0.5848], ["Nb", 0.724, 0.7582, 0.8664], ["O", 0.32, 0.4537, 0.9637], ["O", 0.2836, 0.0014, 0.9562], ["O", 0.1151, 0.9394, 0.6169], ["O", 0.9161, 0.1883, 0.8537], ["O", 0.9569, 0.1311, 0.6394], ["Nb", 0.9053, 0.2097, 0.9104], ["O", 0.6705, 0.3654, 0.8462], ["O", 0.5022, 0.0164, 0.8079], ["O", 0.4768, 0.4652, 0.4368], ["O", 0.745, 0.9184, 0.9668], ["B", 0.3747, 0.361, 0.9398], ["Nb", 0.3612, 0.3943, 0.4701], ["O", 0.8634, 0.3676, 0.4112], ["O", 0.3788, 0.8816, 0.4115], ["O", 0.6093, 0.7442, 0.9111], ["O", 0.2244, 0.5561, 0.8642], ["O", 0.7213, 0.0677, 0.5633], ["O", 0.1312, 0.3258, 0.8499], ["O", 0.2691, 0.2886, 0.9201], ["O", 0.8701, 0.8512, 0.9131], ["O", 0.7905, 0.8103, 0.4334], ["Nb", 0.0971, 0.6469, 0.4708], ["O", 0.631, 0.6326, 0.9924], ["O", 0.2891, 0.2736, 0.4387], ["O", 0.662, 0.1271, 0.6853], ["O", 0.9183, 0.3846, 0.8919], ["O", 0.0202, 0.0956, 0.7419], ["Nb", 0.5158, 0.0109, 0.8638], ["Nb", 0.3075, 0.217, 0.617], ["O", 0.5987, 0.9133, 0.7525], ["O", 0.1807, 0.1668, 0.5803], ["O", 0.6395, 0.7046, 0.8281], ["B", 0.9364, 0.2946, 0.5402], ["O", 0.1408, 0.6158, 0.9866], ["O", 0.8982, 0.7739, 0.8377], ["O", 0.2655, 0.9469, 0.7906], ["O", 0.2179, 0.0581, 0.7136], ["O", 0.9034, 0.2137, 0.5109], ["O", 0.8276, 0.5421, 0.9583], ["B", 0.8307, 0.9434, 0.9389], ["O", 0.8496, 0.6479, 0.5576], ["O", 0.1679, 0.3017, 0.6426], ["O", 0.0819, 0.8942, 0.7236], ["O", 0.984, 0.7667, 0.4629], ["O", 0.431, 0.4108, 0.9026], ["O", 0.7671, 0.8386, 0.6202], ["O", 0.4566, 0.8963, 0.9024], ["B", 0.5265, 0.006, 0.7695], ["O", 0.9939, 0.5384, 0.8253], ["O", 0.9897, 0.7937, 0.9656], ["B", 0.6378, 0.1458, 0.5787], ["O", 0.129, 0.1295, 0.9913], ["O", 0.0938, 0.6325, 0.5244], ["B", 0.7683, 0.5437, 0.9219], ["O", 0.6318, 0.6315, 0.4118], ["B", 0.2158, 0.8317, 0.79], ["O", 0.4666, 0.7895, 0.9623], ["Nb", 0.0389, 0.0765, 0.5941], ["O", 0.9475, 0.8087, 0.6561], ["B", 0.4747, 0.2945, 0.5526], ["B", 0.8297, 0.8506, 0.6559], ["O", 0.169, 0.7244, 0.6903], ["Nb", 0.9789, 0.5654, 0.5657], ["O", 0.8077, 0.6141, 0.8917], ["B", 0.6344, 0.1138, 0.4486], ["O", 0.9303, 0.4614, 0.6121], ["O", 0.9716, 0.2801, 0.9591], ["O", 0.6895, 0.1014, 0.4836], ["O", 0.0877, 0.6565, 0.6049], ["O", 0.9637, 0.0076, 0.5516], ["Nb", 0.0366, 0.6909, 0.8478], ["O", 0.1999, 0.3005, 0.7121], ["O", 0.5601, 0.8599, 0.5917], ["O", 0.9629, 0.4135, 0.5338], ["O", 0.5402, 0.0378, 0.4378], ["O", 0.7493, 0.2879, 0.6463], ["O", 0.3918, 0.3062, 0.757], ["Nb", 0.6104, 0.3344, 0.8915], ["B", 0.5129, 0.8077, 0.9249], ["B", 0.8893, 0.863, 0.4559], ["O", 0.2476, 0.5045, 0.4785], ["O", 0.2249, 0.7629, 0.7561], ["O", 0.0244, 0.5219, 0.44], ["B", 0.1608, 0.7947, 0.7235], ["O", 0.2261, 0.7217, 0.4409], ["O", 0.6184, 0.1197, 0.9876], ["O", 0.3849, 0.2211, 0.6681], ["O", 0.3152, 0.0592, 0.8686], ["O", 0.0823, 0.1148, 0.9039], ["B", 0.97, 0.7844, 0.9266], ["O", 0.4852, 0.0852, 0.7408], ["O", 0.3616, 0.3406, 0.8244], ["B", 0.3436, 0.2709, 0.7918]]}, "structure_after_r2scan": {"lattice_angstrom": [[10.88, 0.0, 0.0], [0.0, 10.88, 0.0], [0.0, 0.0, 34.072]], "sites_fractional": [["Si", 0.0138, 0.0177, 0.3999], ["Si", 0.2193, 0.2192, 0.3973], ["Si", 0.9678, 0.4663, 0.3977], ["Si", 0.2765, 0.7775, 0.4004], ["Si", 0.481, 0.98, 0.3973], ["Si", 0.7626, 0.2693, 0.3937], ["Si", 0.5311, 0.5312, 0.3966], ["Si", 0.7314, 0.7354, 0.3969], ["Si", 0.1202, 0.3704, 0.3596], ["Si", 0.3723, 0.1233, 0.3595], ["Si", 0.1248, 0.8752, 0.3615], ["Si", 0.3753, 0.6293, 0.3606], ["Si", 0.6249, 0.3819, 0.3568], ["Si", 0.8749, 0.1229, 0.3588], ["Si", 0.6222, 0.8736, 0.3579], ["Si", 0.8746, 0.623, 0.3601], ["Si", 0.9982, 0.2476, 0.3183], ["Si", 0.2481, 0.998, 0.3192], ["Si", 0.0014, 0.7492, 0.3205], ["Si", 0.2494, 0.4996, 0.3209], ["Si", 0.4978, 0.2505, 0.3197], ["Si", 0.749, 0.9991, 0.3192], ["Si", 0.4983, 0.7493, 0.3183], ["Si", 0.7524, 0.5031, 0.3178], ["Si", 0.125, 0.125, 0.2794], ["Si", 0.375, 0.375, 0.2794], ["Si", 0.125, 0.625, 0.2794], ["Si", 0.375, 0.875, 0.2794], ["Si", 0.625, 0.125, 0.2794], ["Si", 0.875, 0.375, 0.2794], ["Si", 0.625, 0.625, 0.2794], ["Si", 0.875, 0.875, 0.2794], ["Si", 0.0, 0.0, 0.2395], ["Si", 0.25, 0.25, 0.2395], ["Si", 0.0, 0.5, 0.2395], ["Si", 0.25, 0.75, 0.2395], ["Si", 0.5, 0.0, 0.2395], ["Si", 0.75, 0.25, 0.2395], ["Si", 0.5, 0.5, 0.2395], ["Si", 0.75, 0.75, 0.2395], ["Si", 0.125, 0.375, 0.1996], ["Si", 0.375, 0.125, 0.1996], ["Si", 0.125, 0.875, 0.1996], ["Si", 0.375, 0.625, 0.1996], ["Si", 0.625, 0.375, 0.1996], ["Si", 0.875, 0.125, 0.1996], ["Si", 0.625, 0.875, 0.1996], ["Si", 0.875, 0.625, 0.1996], ["Si", 0.0, 0.25, 0.1597], ["Si", 0.25, 0.0, 0.1597], ["Si", 0.0, 0.75, 0.1597], ["Si", 0.25, 0.5, 0.1597], ["Si", 0.5, 0.25, 0.1597], ["Si", 0.75, 0.0, 0.1597], ["Si", 0.5, 0.75, 0.1597], ["Si", 0.75, 0.5, 0.1597], ["Si", 0.125, 0.125, 0.1197], ["Si", 0.375, 0.375, 0.1197], ["Si", 0.125, 0.625, 0.1197], ["Si", 0.375, 0.875, 0.1197], ["Si", 0.625, 0.125, 0.1197], ["Si", 0.875, 0.375, 0.1197], ["Si", 0.625, 0.625, 0.1197], ["Si", 0.875, 0.875, 0.1197], ["Si", 0.9996, 0.9963, 0.0788], ["Si", 0.2481, 0.2533, 0.0799], ["Si", 0.0006, 0.4978, 0.0804], ["Si", 0.2554, 0.7485, 0.0804], ["Si", 0.4938, 0.0031, 0.0816], ["Si", 0.7509, 0.2506, 0.0783], ["Si", 0.5047, 0.4949, 0.0787], ["Si", 0.7515, 0.7528, 0.0806], ["Si", 0.1216, 0.3741, 0.039], ["Si", 0.376, 0.1312, 0.0406], ["Si", 0.1358, 0.8744, 0.04], ["Si", 0.3757, 0.6198, 0.0405], ["Si", 0.6345, 0.3787, 0.0352], ["Si", 0.8685, 0.1168, 0.0384], ["Si", 0.6138, 0.8739, 0.044], ["Si", 0.8834, 0.6304, 0.0419], ["Si", 0.0137, 0.2266, 0.0017], ["Si", 0.2322, 0.028, 0.0016], ["Si", 0.0405, 0.7204, 0.0039], ["Si", 0.2386, 0.511, 0.0004], ["Si", 0.5173, 0.2329, 0.9995], ["Si", 0.7073, 0.0146, 0.0035], ["Si", 0.518, 0.7294, 0.0031], ["Si", 0.7426, 0.5395, 0.9997], ["Nb", 0.8206, 0.0319, 0.5189], ["Nb", 0.4096, 0.8596, 0.6327], ["B", 0.2064, 0.051, 0.8034], ["O", 0.9247, 0.2889, 0.7876], ["Nb", 0.9158, 0.2846, 0.6372], ["O", 0.3682, 0.0162, 0.6123], ["O", 0.6014, 0.1443, 0.6136], ["O", 0.0951, 0.0597, 0.8195], ["O", 0.8462, 0.8855, 0.4946], ["O", 0.4552, 0.2805, 0.9581], ["O", 0.149, 0.7848, 0.8274], ["O", 0.9492, 0.9655, 0.4392], ["O", 0.0129, 0.3275, 0.6818], ["B", 0.1366, 0.3045, 0.6796], ["B", 0.629, 0.7966, 0.6235], ["B", 0.107, 0.0013, 0.7243], ["Nb", 0.9606, 0.3601, 0.8385], ["O", 0.7597, 0.8705, 0.6898], ["O", 0.8033, 0.0338, 0.7924], ["O", 0.2738, 0.154, 0.7881], ["Nb", 0.9392, 0.1136, 0.7943], ["O", 0.9463, 0.2184, 0.5817], ["Nb", 0.2703, 0.4009, 0.8681], ["O", 0.5601, 0.1889, 0.5467], ["Nb", 0.2367, 0.1065, 0.9124], ["O", 0.7312, 0.2311, 0.9161], ["O", 0.5229, 0.158, 0.8837], ["O", 0.4279, 0.3274, 0.5156], ["Nb", 0.3377, 0.1768, 0.7211], ["O", 0.8713, 0.04, 0.9297], ["O", 0.6588, 0.9294, 0.8665], ["O", 0.285, 0.7511, 0.6342], ["O", 0.651, 0.4647, 0.9231], ["O", 0.6798, 0.2078, 0.4283], ["B", 0.6658, 0.1601, 0.6478], ["Nb", 0.0958, 0.7416, 0.6456], ["Nb", 0.5959, 0.9316, 0.7012], ["O", 0.1182, 0.12, 0.4134], ["O", 0.5689, 0.7893, 0.6602], ["O", 0.4239, 0.9249, 0.684], ["O", 0.0287, 0.7026, 0.9044], ["O", 0.3974, 0.2847, 0.5828], ["Nb", 0.7125, 0.7474, 0.866], ["O", 0.3099, 0.4527, 0.9629], ["O", 0.2815, 0.0047, 0.9564], ["O", 0.1044, 0.9017, 0.6218], ["O", 0.9073, 0.1808, 0.8525], ["O", 0.9626, 0.1064, 0.6435], ["Nb", 0.8975, 0.2028, 0.9105], ["O", 0.6613, 0.3598, 0.8475], ["O", 0.4911, 0.0085, 0.8078], ["O", 0.4758, 0.4671, 0.4374], ["O", 0.7343, 0.9204, 0.9663], ["B", 0.3665, 0.3601, 0.9398], ["Nb", 0.3582, 0.3941, 0.4693], ["O", 0.8637, 0.3666, 0.4118], ["O", 0.3788, 0.8808, 0.4132], ["O", 0.5957, 0.7353, 0.9098], ["O", 0.2108, 0.5501, 0.8635], ["O", 0.712, 0.0434, 0.5634], ["O", 0.1248, 0.3203, 0.8487], ["O", 0.2613, 0.2857, 0.9191], ["O", 0.8518, 0.8313, 0.9145], ["O", 0.7886, 0.8125, 0.4324], ["Nb", 0.0971, 0.6389, 0.47], ["O", 0.6283, 0.634, 0.9926], ["O", 0.2818, 0.2767, 0.4382], ["O", 0.6419, 0.0855, 0.6788], ["O", 0.9149, 0.3772, 0.8905], ["O", 0.0188, 0.0574, 0.7446], ["Nb", 0.5064, 0.0031, 0.8642], ["Nb", 0.3127, 0.1834, 0.6177], ["O", 0.5885, 0.8946, 0.755], ["O", 0.1826, 0.1252, 0.5834], ["O", 0.6295, 0.6968, 0.8268], ["B", 0.9422, 0.2661, 0.5433], ["O", 0.1365, 0.6159, 0.9872], ["O", 0.8903, 0.7649, 0.8388], ["O", 0.2472, 0.9392, 0.7882], ["O", 0.2142, 0.0589, 0.7125], ["O", 0.9126, 0.184, 0.5143], ["O", 0.8183, 0.5396, 0.9577], ["B", 0.8168, 0.9333, 0.937], ["O", 0.8329, 0.6127, 0.5592], ["O", 0.1803, 0.2779, 0.6418], ["O", 0.0995, 0.8797, 0.7113], ["O", 0.9835, 0.7564, 0.4594], ["O", 0.422, 0.4091, 0.9022], ["O", 0.7524, 0.803, 0.6225], ["O", 0.4465, 0.8911, 0.9027], ["B", 0.519, 0.9927, 0.7701], ["O", 0.9843, 0.5302, 0.8253], ["O", 0.9827, 0.7919, 0.9661], ["B", 0.6252, 0.1251, 0.5747], ["O", 0.1241, 0.1288, 0.9916], ["O", 0.073, 0.6202, 0.5241], ["B", 0.755, 0.535, 0.9222], ["O", 0.6311, 0.6317, 0.4126], ["B", 0.1937, 0.8261, 0.7926], ["O", 0.4607, 0.7861, 0.9628], ["Nb", 0.0373, 0.0427, 0.5984], ["O", 0.9293, 0.7686, 0.6598], ["B", 0.4633, 0.2671, 0.5485], ["B", 0.8139, 0.8142, 0.6584], ["O", 0.1433, 0.6774, 0.6961], ["Nb", 0.9705, 0.5423, 0.5653], ["O", 0.7895, 0.5997, 0.89], ["B", 0.6407, 0.1079, 0.4489], ["O", 0.9203, 0.4332, 0.6128], ["O", 0.9593, 0.2691, 0.9595], ["O", 0.6976, 0.0825, 0.4833], ["O", 0.0717, 0.6262, 0.608], ["O", 0.9511, 0.9778, 0.558], ["Nb", 0.027, 0.6807, 0.8494], ["O", 0.2131, 0.3022, 0.7105], ["O", 0.5412, 0.8118, 0.5953], ["O", 0.9654, 0.3856, 0.5367], ["O", 0.5445, 0.0375, 0.4369], ["O", 0.7496, 0.2545, 0.6502], ["O", 0.3998, 0.2933, 0.7585], ["Nb", 0.5994, 0.3274, 0.8925], ["B", 0.503, 0.8014, 0.9251], ["B", 0.891, 0.8547, 0.4548], ["O", 0.2473, 0.506, 0.481], ["O", 0.1853, 0.7476, 0.7609], ["O", 0.03, 0.5143, 0.4389], ["B", 0.145, 0.7685, 0.724], ["O", 0.2267, 0.7188, 0.4418], ["O", 0.6128, 0.1214, 0.9875], ["O", 0.392, 0.1933, 0.6685], ["O", 0.307, 0.0533, 0.8671], ["O", 0.0775, 0.1139, 0.9045], ["B", 0.9544, 0.7701, 0.9282], ["O", 0.4824, 0.0683, 0.7396], ["O", 0.3578, 0.3314, 0.8252], ["B", 0.3443, 0.2616, 0.7928]]}, "definitions": "The barrier for holes is the channel's valence edge less the insulator's, and that for electrons is the insulator's conduction edge less the channel's. By our own rule, the glass's valence edge passes over one filled level for every 20 anions, which in oxides usually puts it 0.2 to 0.7 eV under the highest, and with nitrogen can put it further. Its conduction edge passes over up to as many empty levels that are spread over fewer than ten atoms.", "run_times": ["r²SCAN and HSE06 on the channel's crystal in our DFT code (8 atoms): 26 s on 16 vCPUs (Intel Xeon).", "melt, quench and vibrations of the glass with PET-MAD, 6 runs (108 atoms): 1,906 to 2,306 s each on 4 vCPUs (AMD EPYC).", "r²SCAN relaxation of the glass in our DFT code, 6 runs (108 atoms): 277 to 721 s each on 16 vCPUs (AMD EPYC, Intel Xeon).", "levels of the glass in our DFT code, once with HSE06 and twice with dielectric-dependent PBE0, 6 runs (108 atoms): 418 to 646 s each on 16 vCPUs (AMD EPYC, Intel Xeon).", "melt and quench of the insulator on the channel with PET-MAD, 10 runs (224 atoms): 628 to 1,388 s each on 16 vCPUs (AMD EPYC, Intel Xeon).", "r²SCAN relaxation of the stack in our DFT code, 10 runs (224 atoms): 188 to 330 s each on 16 vCPUs (Intel Xeon)."]}